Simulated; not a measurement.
{"formula": "LaNpO2Cl2", "space_group": "P4mm", "property": "relaxed structure and formation energy", "method": {"name": "r²SCAN+U (U = 1 eV on Np)", "program": "dft", "known_error": "On 18 oxides and halides of Np and Pu in our tests, each left out of the fit of its elements' energies, it missed measured formation enthalpies by 0.04 eV per atom on average, but, partly against estimated enthalpies, it put some halides 0.05 to 0.27 too low."}, "notes": ["A learned potential took the relaxation's first steps, and DFT finished it. No distortion of lower symmetry was looked for, except any that an order of spins or orbitals brings, so the crystal may be unstable against one.", "The values with spin–orbit coupling rest on a further run, with no atom moved and the spins started along c. All the others leave it out.", "The hull is built from a list of measured and predicted phases of these elements, in the same method. Most of those were relaxed by a learned potential and then loosely by DFT, which in a few left the potential's cell as it was.", "The energies of the metals with a U, and of O₂, F₂ and Cl₂, each have a shift that is fitted to measured formation enthalpies.", "In our tests on halides, partly against estimated enthalpies, the method favoured trivalent Np too much, by up to 0.25 eV per atom, which bears on the energy above the hull.", "A label such as Cl1 counts that element's sites, in the structure's order.", "The formation energy is relative to double hcp La, Np's fitted energy, O₂'s fitted energy and Cl₂'s fitted energy.", "Our list of phases has no other structure of this formula, so none was compared.", "The moments on neptunium are the spins alone, without the orbital moment, which opposes the spin and is usually as large or larger. The real moments on neptunium, and their order, may be quite different, or they may vanish.", "Neptunium has no stable isotope, so this crystal is radioactive.", "The formation energy isn't corrected for spin–orbit coupling.", "In our tests on NpO₂ and PuO₂, the gap in r²SCAN+U was 0.9 to 1.4 eV too narrow (against the measured gaps in McCleskey et al., J. Appl. Phys. 113, 013515, 2013).", "With spin–orbit coupling a gap in r²SCAN+U is usually too narrow, so it needn't be nearer the real one than the gap without.", "r²SCAN+U can choose the wrong magnetic order, or give one to a crystal that really has none."], "caution": "Some of these results are doubtful; see the notes after them.", "structure": {"cell": {"a": 4.078, "c": 6.921}, "sites": [["La", "1a", 0, 0, 0], ["Np", "1b", 0.5, 0.5, 0.353], ["O", "2c", 0.5, 0, 0.1772], ["Cl", "1a", 0, 0, 0.5407], ["Cl", "1b", 0.5, 0.5, 0.8037]], "relaxed_in": "r²SCAN+U (U = 1 eV on Np)", "before_relaxation": {"source": "a calculated one from the Open Quantum Materials Database", "space_group": "P4mm", "cell": {"a": 4.097, "c": 6.856}, "sites": [["La", "1a", 0, 0, 0], ["Np", "1b", 0.5, 0.5, 0.353], ["O", "2c", 0.5, 0, 0.1767], ["Cl", "1a", 0, 0, 0.5448], ["Cl", "1b", 0.5, 0.5, 0.8026]]}}, "values": {"formation_energy_eV_per_atom": -3.358, "energy_above_hull_meV_per_atom": 3, "band_gap_eV": 1.89, "gap_is_direct": false, "least_direct_gap_eV": 2.17, "density_g_per_cm3": 6.91, "volume_Å3_per_atom": 19.18, "magnetic_order": "ferromagnetic", "kind_of_order_is_decided_in_this_method": false, "net_moment_μB_per_formula_unit": 4.0, "band_gap_with_spin_orbit_eV": 1.62, "dimensions_of_bonding": 3, "is_polar": true, "nearest_neighbours_Å": {"Np–O": 2.37, "La–O": 2.38, "Np–Cl": 3.12}, "neighbours": {"La": "4 O at 2.38 Å and 5 Cl (1 at 3.18 and 4 at 3.19 Å) [1 more Cl at 3.74 Å]", "Np": "4 O at 2.37 Å and 5 Cl (1 at 3.12 and 4 at 3.16 Å) [1 more Cl at 3.80 Å]", "O": "2 Np at 2.37 Å and 2 La at 2.38 Å", "Cl1": "4 Np at 3.16 Å and 1 La at 3.18 Å", "Cl2": "1 Np at 3.12 Å and 4 La at 3.19 Å"}, "shortest_distances_of_other_pairs_Å": {"La–Np": 3.78}, "lowest_mixture_of_other_formulas": [{"formula": "LaOCl", "space_group": "P4/nmm", "share_of_atoms": 0.5, "formation_energy_eV_per_atom": -3.552, "structure_is_from": "the Materials Project"}, {"formula": "NpOCl", "space_group": "P4/nmm", "share_of_atoms": 0.5, "formation_energy_eV_per_atom": -3.17, "structure_is_by_analogy": true}], "energy_above_that_mixture_meV_per_atom": 3}, "notes_on_the_results": {"notes": ["Through its 4 O and 5 Cl, La shares faces with 4 La, edges with 8 Np, and corners with 4 La. Through its 4 O and 5 Cl, Np shares faces with 4 Np, edges with 8 La, and corners with 4 Np.", "The magnetic order is undecided, since the lowest states are too close to rank with confidence.", "An order of the f orbitals shifts atoms by up to 0.02 Å, which is averaged out in the structure that is given. Before that averaging, Np has 4 O (1 at 2.34, 2 at 2.38 and 1 at 2.41 Å).", "Occupations of the f shells' natural orbitals, out of 1 for each spin, with U = 1 eV on Np: Np, majority 0.99 × 3, 0.97, 0.04, 0.03 × 2 and minority 0.04, 0.02 × 4, 0.01 × 2. These 5f orbitals are found without spin–orbit coupling, which would mix them, so the real states are combinations of them.", "The electrons with a U may settle in several states, and this is the lowest that a search found in this cell. The orbitals with a U have less symmetry than the starting structure, and the atoms were free to follow.", "The band gap is indirect, from a point near k = (0.5, 0.36, 0) to Γ. Both edges of the gap belong to the majority spin. The least direct gap within one spin lies at Γ. Here k is in the reciprocal axes of the conventional cell."]}, "run_times": {"relaxation_and_ground_state": ["The learned potential PET-OMat, first guess at the structure, which DFT may not use (6 atoms): 9 s on 4 vCPUs (AMD EPYC).", "r²SCAN+U single point, 18 runs (spin-polarised): from 13 s to 74 s (both of those: 6 atoms, 96 k-points) on 4 vCPUs, summing to 8.7 min.", "r²SCAN+U single point (24 atoms, 24 k-points, spin-polarised, light settings): 31 s on 16 vCPUs (Intel Xeon).", "r²SCAN+U search for the lowest filling of the orbitals, 3 runs (6 atoms, spin-polarised, light settings): from 22 s (24 k-points) to 98 s (32 k-points) on 4 vCPUs (Intel Xeon), summing to 2.4 min.", "r²SCAN+U relaxation, 3 runs (6 atoms, spin-polarised): from 2.8 min (72 k-points, 5 steps) to 4.4 min (96 k-points, 8 steps) on 4 vCPUs (Intel Xeon), summing to 10 min.", "r²SCAN+U relaxation, 4 runs (spin-polarised, 2 steps): from 75 s (6 atoms, 336 k-points) to 5.3 min (24 atoms, 96 k-points) on 16 vCPUs (Intel Xeon), summing to 11 min.", "r²SCAN+U single point with band energies, 2 runs (6 atoms, 384 k-points, spin-polarised): 67 s (bands at 153 k-points) and 70 s (bands at 29 k-points) on 16 vCPUs (Intel Xeon).", "r²SCAN+U single point with band energies (6 atoms, 60 k-points, bands at 18 k-points, spin-polarised): 55 s on 4 vCPUs (Intel Xeon).", "r²SCAN+U+SOC single point with band energies (6 atoms, 60 k-points, bands at 18 k-points): 73 s on 4 vCPUs (AMD EPYC).", "r²SCAN+U+SOC single point with band energies (6 atoms, 60 k-points, with a search for the band edges over many further k-points): 2.7 min on 16 vCPUs (Intel Xeon).", "Together these used 5.9 vCPU-hours."]}}